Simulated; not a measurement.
{"formula": "Hf2Cr3Fe", "space_group": "C2/m", "property": "magnetic ground state among collinear orders", "method": {"name": "r²SCAN", "program": "dft", "known_error": "On metals of V to Ni other than oxides and halides in our tests, it told rightly whether a magnet has a net moment or is an antiferromagnet in 82 of 96, made strong magnets' net moments 14% too large on average, and gave moments to 13 of 22 that have no magnetic order. Its competing phases and elements may have used any of our builds. Put on one zero, their energies agreed within 0.13 meV per atom in nine of ten, but about one magnetic run in fifty ended in another state."}, "notes": ["The moments are spins alone, and a site's is that within a sphere whose radius is about 0.4 of its atom's shortest bond.", "A label such as Cr2 counts that element's sites, in the structure's order.", "The values with spin–orbit coupling rest on a further run, with no atom moved and the spins started along c. All the others leave it out.", "The polarisation is averaged over about 0.1 eV.", "Moments that are too large can reverse the polarisation's sign, as they do in iron.", "r²SCAN puts the magnetic metals Cr, Fe and Co too low in energy beside many of their compounds, so one that has been made can seem unstable, most of all where that element is among its competing phases.", "In our tests r²SCAN made most magnetic metals' net moments too large, a few by over half. A weak moment can be several times too large, and even a large one may not be real."], "caution": "Some of these results are doubtful; see the notes after them.", "structure": {"cell": {"a": 8.434, "b": 5.147, "c": 4.968, "beta": 122.53}, "sites": [["Hf", "4i", 0.3746, 0, 0.6256], ["Cr", "2a", 0, 0, 0], ["Cr", "4e", 0.25, 0.25, 0], ["Fe", "2c", 0, 0, 0.5]], "relaxed_in": "r²SCAN", "starting_structure": "a calculated one from the Alexandria database"}, "values": {"magnetic_order": "ferrimagnetic", "kind_of_order_is_decided_in_this_method": true, "net_moment_μB_per_formula_unit": 2.54, "magnetisation_T": 0.33, "site_moments_μB": {"Hf": -0.27, "Cr2": 1.72, "Cr1": -2.04, "Fe": 2.2}, "spin_polarisation_at_fermi_level_percent": 26, "with_spin_orbit": {"sizes_of_spin_moments_μB": {"Hf": 0.27, "Cr": {"from": 1.74, "to": 2.03}, "Fe": 2.19}, "net_spin_moment_μB_per_formula_unit": 2.61}, "without_it_on_the_same_k_points": {"sizes_of_spin_moments_μB": {"Hf": 0.27, "Cr": {"from": 1.74, "to": 2.03}, "Fe": 2.19}, "net_spin_moment_μB_per_formula_unit": 2.59}, "list_of_orders": [{"order": "the ground state's order (spins opposed in 2/3 of the Cr–Cr pairs at 2.51 Å, 1/3 of the Cr–Fe pairs at 2.55 Å, 2/3 of the Cr–Cr pairs at 4.34 Å and none of the Fe–Fe pairs at 5.09 Å)", "energy_meV_per_magnetic_atom": -62}, {"order": "spins opposed in 2/3 of the Cr–Cr pairs at 2.51 Å, 2/3 of the Cr–Fe pairs at 2.55 Å, 2/3 of the Cr–Cr pairs at 4.34 Å and none of the Fe–Fe pairs at 5.09 Å (1.1 to 2.0 μB on Cr)", "energy_meV_per_magnetic_atom": -44}, {"order": "spins opposed in 2/3 of the Cr–Cr pairs at 2.51 Å, 1/3 of the Cr–Fe pairs at 2.55 Å, 1/3 of the Cr–Cr pairs at 4.34 Å and 2/3 of the Fe–Fe pairs at 5.09 Å", "energy_meV_per_magnetic_atom": -34}, {"order": "parallel spins (0.1 μB on Cr)", "energy_meV_per_magnetic_atom": 0}]}, "ground_state": {"method": "r²SCAN", "program": "dft", "energy_above_hull_meV_per_atom": 105}, "notes_on_the_results": {"notes": ["By their coarse meshes of k-points, the list's energies can be several meV off.", "The crystal's relaxation began in space group R-3m with 6 atoms in the primitive cell, and didn't keep that symmetry.", "Spins are opposed in all of the Cr1–Cr2 pairs at 2.47 Å and in all of the Cr1–Fe pairs at 2.48 Å.", "This is the lowest state found from 22 collinear starts. The list's distances and energies, per Cr or Fe atom, are from rougher runs with fewer k-points, on one structure from earlier in the search, far from the final one. With the two compared states relaxed and with the full k-points, this state lies 50 meV per Cr or Fe atom below parallel spins. The list leaves out further states, from +19.2 up."]}}